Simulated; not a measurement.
{"formula": "ZrS", "space_group": "I4_1md", "property": "elastic stiffness", "method": {"name": "r²SCAN, from the stresses under strains of about 1% with the atoms relaxed, at 0 K", "program": "dft", "known_error": "In our tests of r²SCAN on semiconductors and insulators without moments, the bulk modulus was typically 6% from the measured one (167 crystals), and the shear modulus 4%, mostly too high (57). The strained cells have tetrahedra with Blöchl's correction."}, "notes": ["The constants are the independent ones, in Voigt's notation, with x along a and y in the plane of a and b.", "The first three moduli are a polycrystal's, as Hill's means of Reuss's and Voigt's bounds, and they give the sound speeds and the Debye temperature. The hydrostatic bulk modulus is a single crystal's, in the limit of zero pressure. The minimum conductivity is Cahill's estimate of what vibrations alone would carry in the same solid fully disordered, at high temperature, and isn't the crystal's.", "An elastically stable crystal can still have unstable vibrations."], "caution": "The crystal's structure or ground state is in some doubt; see the notes after the results.", "structure": {"cell": {"a": 3.445, "c": 12.059}, "sites": [["Zr", "4a", 0, 0, 0], ["S", "4a", 0, 0, 0.4165]], "relaxed_in": "r²SCAN", "starting_structure": "a calculated one from the Alexandria database"}, "values": {"bulk_modulus_GPa": 148, "shear_modulus_GPa": 97.9, "young_modulus_GPa": 241, "poisson_ratio": 0.23, "elastically_stable": true, "elastic_constants_GPa": {"C11": 273, "C12": 94.7, "C13": 87.2, "C33": 246, "C44": 93.1, "C66": 136}, "density_g_per_cm3": 5.72, "hydrostatic_bulk_modulus_GPa": 147, "bulk_modulus_bounds_GPa": [147, 148], "shear_modulus_bounds_GPa": [96.5, 99.4], "universal_anisotropy_index": 0.15, "bulk_over_shear_modulus": 1.51, "young_moduli_along_x_y_z_GPa": [225, 225, 204], "linear_compressibilities_along_x_y_z_per_TPa": [2.11, 2.11, 2.57], "longitudinal_sound_speed_km_per_s": 6.97, "transverse_sound_speed_km_per_s": 4.14, "mean_sound_speed_km_per_s": 4.58, "debye_temperature_K": 521, "minimum_lattice_thermal_conductivity_W_per_m_K": 1.2}, "ground_state": {"method": "r²SCAN", "program": "dft", "energy_above_hull_meV_per_atom": 16, "magnetic_order": "none"}, "notes_on_the_results": {"notes": ["The remaining notes are on the crystal's structure and ground state.", "The crystal lies 16 meV per atom above another structure of this formula, one built by analogy with a form of HfS, in space group P-6m2.", "In r²SCAN, a gap as narrow as this crystal's is often half the real one, or less."]}, "run_times": {"this_property": ["r²SCAN relaxation in a fixed cell for the elastic constants, 4 runs (4 atoms, 21×21×21 k-mesh): from 18 s (2 steps) to 39 s (4 steps) on 16 vCPUs (AMD EPYC), summing to 1.8 min."]}}